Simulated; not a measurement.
{"material": "Zr₃Si₂ on c-BN(110)", "family": "contacts to nitride semiconductors", "design": {"semiconductor": "c-BN", "face": "(110)", "contact": "Zr3Si2"}, "name": "Zr₃Si₂ on c-BN(110)", "semiconductor": "c-BN", "semiconductor_face": "(110)", "contact": "Zr3Si2", "contact_structure": "U₃Si₂ type", "contact_space_group": "P4/mbm", "spin": "none, so any magnetic order is left out", "terminating_element": null, "segregated_element": null, "method": "Periodic cells of alternating semiconductor and contact, each with two interfaces and its own orientation of the contact, which takes the strain. The learned potential PET-MAD chose each cell's endings and arrangement. Our DFT code then relaxed all but the semiconductor's middle in r²SCAN (PAW, 480 eV). A barrier joins r²SCAN's Fermi level to the bulk's HSE06 band edges through the electrostatic potential in that middle, with spin–orbit coupling in the valence edge. It and the interface energy are means of the cell's two interfaces. The interface energy is against the bulk semiconductor and the strained contact, whose strain energy is the learned potential's, at the chemical potentials given, which are in the middle of any range that is left free, and against the pure element for any added atoms. That with no reservoir has each cell at the potentials that favour it least, of those that the two crystals allow. A relaxation has settled once its forces are under 0.12 eV/Å and the next step promises under 0.03 eV, or once they are under 0.35 eV/Å and two steps have gained under 0.03 eV.", "check_against_measurements": {"summary": "This method failed its comparison with measurements on such contacts. Against published electron barriers of 13 contacts on GaN and AlN, it was 1.16 eV off (root mean square), though studies of n-type and p-type layers differ by more than that among themselves. Within one study, the difference between two contacts was 1.00 eV off, which is worse than the 0.42 eV of predicting none. AlGaN₂, BN, most compounds and interface energies are unchecked. That comparison came before the search was made to favour stoichiometric faces, and a rerun of most of its cases was still worse than predicting none. The calculated gaps of GaN and AlN are 3.15 and 5.61 eV, against a measured 3.43 (Liu et al., MRS Proceedings) and 6.02 (Physical Review B 82, 075208, 2010). So these values are this method's, and aren't known to be a real contact's.", "properties": {}}, "notes": ["every interface is clean and at 0 K; the search lets the outer 3 to 4 Å of each crystal mix, which for a reactive metal can take up most or all of the contact, as that may be only 11 Å thick", "the search is short and can miss the lowest arrangement, and the barriers have no image lowering or band bending", "the k-mesh is shifted to leave out the zone's centre, so states at a band's very edge aren't sampled; a negative barrier means that the Fermi level lies in the band, and its size is rough", "VASP supplied the band edges' small steps from the k-mesh to the true extrema, and the spin–orbit shift", "in choosing the cells, any more or less N than a stoichiometric face has was priced at whichever end of the semiconductor's range of chemical potentials favours it least"], "electron_barrier_eV": 2.84, "hole_barrier_eV": 2.95, "hse06_band_gap_eV": 5.78, "interface_energy_J_per_m2": 3.63, "interface_energy_with_no_reservoir_J_per_m2": 3.95, "values_are": "means over the cells", "cells_without_a_result": 0, "barrier_standard_error_eV": 0.19, "barrier_standard_error_is": "from the 0.27 eV by which such a contact's cells usually scatter", "chemical_potentials_against_the_elements_eV": {"B": -1.32, "N": -1.32, "Zr": -0.78, "Si": -1.17}, "cells": [{"contact_face": "(100)", "contact_strains_percent": [3.4, 1.7], "area_angstrom2": 55.4, "formula": "B96N96Si14Zr24", "electron_barrier_eV": 2.67, "hole_barrier_eV": 3.11, "interface_energy_J_per_m2": 3.6, "k_mesh": [4, 4, 1], "largest_force_eV_per_angstrom": 0.276, "relaxation_settled": true, "thickest_mixed_layer_angstrom": 0.0, "contact_atoms": 38, "contact_atoms_over_3.6_angstrom_from_the_semiconductors": 28, "structure_from_the_learned_potential": {"lattice_angstrom": [[0.0, 7.227, 0.0], [-7.665, 0.0, 0.0], [-2.561, -1.804, 35.005]], "species": ["Zr", "Zr", "Si", "Si", "Zr", "Zr", "Si", "Zr", "Zr", "N", "B", "N", "N", "B", "N", "B", "N", "B", "N", "B", "B", "B", "N", "B", "N", "B", "N", "N", "N", "N", "B", "B", "B", "N", "N", "N", "B", "B", "B", "N", "N", "B", "N", "B", "B", "B", "B", "N", "B", "N", "N", "N", "B", "N", "N", "B", "B", "N", "N", "B", "N", "B", "B", "B", "N", "B", "B", "N", "N", "N", "N", "N", "N", "N", "N", "B", "B", "B", "B", "B", "B", "N", "N", "N", "N", "N", "N", "B", "B", "B", "B", "B", "B", "N", "N", "N", "N", "N", "N", "B", "B", "B", "B", "B", "B", "N", "N", "N", "N", "N", "N", "B", "B", "B", "B", "B", "B", "N", "N", "N", "N", "N", "N", "B", "B", "B", "B", "B", "B", "N", "N", "N", "N", "N", "N", "B", "B", "B", "B", "B", "B", "N", "N", "B", "N", "B", "B", "N", "N", "N", "B", "B", "B", "B", "B", "N", "N", "B", "N", "N", "N", "B", "B", "N", "B", "B", "B", "N", "N", "B", "B", "N", "B", "N", "B", "N", "N", "B", "B", "B", "N", "N", "N", "N", "B", "B", "N", "N", "B", "B", "B", "N", "B", "N", "B", "N", "N", "B", "N", "B", "N", "Zr", "Zr", "Si", "Zr", "Zr", "Si", "Si", "Zr", "Zr", "Zr", "Zr", "Si", "Si", "Zr", "Zr", "Si", "Si", "Zr", "Zr", "Zr", "Zr", "Si", "Si", "Zr", "Zr", "Si", "Si", "Zr", "Zr"], "cartesian_positions_angstrom": [[-2.692, 4.808, -13.635], [-6.506, 4.794, -13.531], [-0.738, 6.964, -13.202], [-4.528, 6.914, -13.179], [-4.775, 2.405, -11.809], [-0.453, 2.428, -11.801], [-0.93, 5.115, -11.687], [-2.623, 0.26, -11.351], [-6.442, 7.053, -11.321], [-2.55, 2.617, -9.633], [-6.392, 1.903, -9.611], [-5.097, 2.708, -9.6], [-0.02, 2.682, -9.578], [-1.237, 5.498, -9.582], [-5.116, 6.24, -9.57], [-3.836, 1.861, -9.508], [-2.569, 6.306, -9.5], [-1.275, 1.84, -9.492], [-7.592, 6.306, -9.487], [-3.829, 5.587, -9.31], [-6.369, 5.551, -9.25], [-2.53, 3.589, -8.371], [-1.271, 4.488, -8.361], [-0.016, 3.591, -8.33], [-3.819, 4.475, -8.346], [-5.098, 3.59, -8.326], [-6.375, 0.907, -8.32], [-6.383, 4.453, -8.305], [-3.835, 0.884, -8.296], [-1.266, 0.868, -8.287], [-7.64, 0.012, -8.259], [-5.111, 0.037, -8.25], [-2.55, 0.002, -8.24], [-2.545, 2.709, -7.053], [-5.1, 2.705, -7.034], [0.003, 2.698, -7.037], [-1.27, 5.411, -7.026], [-6.38, 1.82, -7.022], [-1.271, 1.806, -7.003], [-5.108, 6.313, -7.014], [0.014, 6.315, -7.005], [-3.822, 1.816, -7.009], [-2.553, 6.314, -7.003], [-3.82, 5.42, -6.985], [-6.387, 5.416, -6.972], [-2.548, 3.612, -5.761], [-0.003, 3.604, -5.752], [-1.275, 4.513, -5.756], [-5.11, 3.607, -5.749], [-3.835, 4.51, -5.75], [-6.388, 4.51, -5.742], [-1.277, 0.9, -5.74], [-7.661, 0.002, -5.734], [-6.384, 0.908, -5.759], [-3.833, 0.9, -5.75], [-5.112, 0.005, -5.73], [-2.55, -0.002, -5.728], [-0.007, 2.7, -4.479], [-5.113, 2.711, -4.479], [-6.386, 1.805, -4.471], [-2.552, 2.709, -4.485], [-1.274, 5.42, -4.466], [-3.834, 1.809, -4.471], [-3.836, 5.421, -4.461], [-7.664, 6.319, -4.471], [-1.281, 1.799, -4.463], [-6.387, 5.419, -4.457], [-5.113, 6.321, -4.472], [-2.556, 6.315, -4.468], [-1.278, 4.517, -3.194], [-1.278, 0.903, -3.194], [-6.387, 4.517, -3.194], [-6.387, 0.903, -3.194], [-3.832, 4.517, -3.194], [-3.832, 0.903, -3.194], [0.0, 0.0, -3.194], [0.0, 3.613, -3.194], [-5.11, 0.0, -3.194], [-5.11, 3.613, -3.194], [-2.555, 0.0, -3.194], [-2.555, 3.613, -3.194], [0.0, 6.323, -1.916], [0.0, 2.71, -1.916], [-5.11, 6.323, -1.916], [-5.11, 2.71, -1.916], [-2.555, 6.323, -1.916], [-2.555, 2.71, -1.916], [-6.387, 1.807, -1.916], [-6.387, 5.42, -1.916], [-3.832, 1.807, -1.916], [-3.832, 5.42, -1.916], [-1.278, 1.807, -1.916], [-1.278, 5.42, -1.916], [-6.387, 0.903, -0.639], [-6.387, 4.517, -0.639], [-3.832, 0.903, -0.639], [-3.832, 4.517, -0.639], [-1.278, 0.903, -0.639], [-1.278, 4.517, -0.639], [-5.11, 3.613, -0.639], [-5.11, 7.227, -0.639], [-2.555, 3.613, -0.639], [-2.555, 7.227, -0.639], [0.0, 3.613, -0.639], [0.0, 7.227, -0.639], [-5.11, 2.71, 0.639], [-5.11, 6.323, 0.639], [-2.555, 2.71, 0.639], [-2.555, 6.323, 0.639], [-7.665, 2.71, 0.639], [-7.665, 6.323, 0.639], [-3.832, 5.42, 0.639], [-3.832, 1.807, 0.639], [-1.278, 5.42, 0.639], [-1.278, 1.807, 0.639], [-6.387, 5.42, 0.639], [-6.387, 1.807, 0.639], [-3.832, 4.517, 1.916], [-3.832, 0.903, 1.916], [-1.278, 4.517, 1.916], [-1.278, 0.903, 1.916], [-6.387, 4.517, 1.916], [-6.387, 0.903, 1.916], [-2.555, 0.0, 1.916], [-2.555, 3.613, 1.916], [0.0, 0.0, 1.916], [0.0, 3.613, 1.916], [-5.11, 0.0, 1.916], [-5.11, 3.613, 1.916], [-2.555, 6.323, 3.194], [-2.555, 2.71, 3.194], [0.0, 6.323, 3.194], [0.0, 2.71, 3.194], [-5.11, 6.323, 3.194], [-5.11, 2.71, 3.194], [-1.278, 1.807, 3.194], [-1.278, 5.42, 3.194], [-6.387, 1.807, 3.194], [-6.387, 5.42, 3.194], [-3.832, 1.807, 3.194], [-3.832, 5.42, 3.194], [-6.386, 0.898, 4.47], [-1.28, 0.891, 4.464], [-5.107, -0.002, 4.461], [-3.833, 0.901, 4.47], [-2.558, -0.004, 4.462], [-7.663, 3.61, 4.471], [-6.39, 4.514, 4.478], [-1.275, 4.513, 4.477], [-3.831, 4.51, 4.472], [-2.551, 3.614, 4.467], [-5.111, 3.616, 4.468], [-7.663, -0.006, 4.473], [-1.273, 1.797, 5.728], [-3.836, 1.812, 5.731], [-2.552, 2.706, 5.744], [-5.109, 6.315, 5.743], [-6.388, 1.798, 5.74], [-7.665, 2.702, 5.746], [-2.553, 6.313, 5.75], [-5.115, 2.712, 5.752], [-6.388, 5.408, 5.754], [-3.832, 5.408, 5.747], [0.004, 6.314, 5.764], [-1.269, 5.408, 5.76], [-5.115, -0.004, 6.972], [-2.554, 0.001, 6.984], [-1.278, 0.886, 7.002], [-6.381, 0.893, 7.012], [-7.665, 3.608, 7.012], [-2.552, 3.618, 7.009], [-3.84, 0.897, 7.015], [-5.112, 3.623, 7.026], [-6.395, 4.508, 7.039], [-7.66, -0.014, 7.032], [-3.829, 4.51, 7.036], [-1.274, 4.509, 7.055], [-1.281, 1.799, 8.244], [-3.844, 1.831, 8.259], [-6.371, 1.81, 8.265], [-7.658, 2.662, 8.289], [-2.57, 2.681, 8.292], [-5.116, 6.257, 8.305], [-5.106, 2.7, 8.322], [-6.418, 5.394, 8.342], [-3.832, 5.392, 8.332], [-2.557, 6.28, 8.342], [-7.668, 6.301, 8.37], [-1.262, 5.397, 8.372], [-5.102, 0.125, 9.259], [-2.558, 0.157, 9.317], [-6.319, 0.888, 9.497], [-0.012, 3.638, 9.493], [-1.302, 0.882, 9.512], [-2.573, 3.657, 9.51], [-6.424, 4.478, 9.586], [-3.848, 0.81, 9.581], [-7.631, 0.081, 9.591], [-3.832, 4.508, 9.603], [-5.128, 3.702, 9.61], [-1.287, 4.418, 9.63], [-5.169, 1.636, 11.332], [-1.351, 2.071, 11.359], [-7.321, 6.924, 11.693], [-6.845, 4.231, 11.805], [-3.51, 4.209, 11.81], [-3.254, 1.495, 13.185], [-7.131, 1.545, 13.207], [-5.235, 6.608, 13.536], [-1.418, 6.618, 13.643], [-1.375, 3.044, 14.512], [-5.208, 3.01, 14.528], [-3.326, 5.088, 14.812], [-7.122, 5.108, 14.846], [-3.309, 0.614, 15.794], [-7.128, 0.618, 15.787], [-3.296, 3.334, 16.591], [-7.128, 3.339, 16.593], [-1.387, 5.474, 16.958], [-5.213, 5.472, 16.959], [-1.381, 1.857, 18.049], [-5.22, 1.859, 18.052], [-3.296, 6.953, 18.418], [-7.128, 6.948, 18.42], [-3.296, 4.231, 19.225], [-7.139, 4.227, 19.218], [-3.291, 1.495, 20.163], [-7.16, 1.477, 20.195], [-1.375, 6.625, 20.481], [-5.209, 6.662, 20.501]]}, "structure_relaxed_in_r2scan": {"lattice_angstrom": [[0.0, 7.227, 0.0], [-7.665, 0.0, 0.0], [-2.551, -1.822, 34.997]], "species": ["Zr", "Zr", "Si", "Si", "Zr", "Zr", "Si", "Zr", "Zr", "N", "B", "N", "N", "B", "N", "B", "N", "B", "N", "B", "B", "B", "N", "B", "N", "B", "N", "N", "N", "N", "B", "B", "B", "N", "N", "N", "B", "B", "B", "N", "N", "B", "N", "B", "B", "B", "B", "N", "B", "N", "N", "N", "B", "N", "N", "B", "B", "N", "N", "B", "N", "B", "B", "B", "N", "B", "B", "N", "N", "N", "N", "N", "N", "N", "N", "B", "B", "B", "B", "B", "B", "N", "N", "N", "N", "N", "N", "B", "B", "B", "B", "B", "B", "N", "N", "N", "N", "N", "N", "B", "B", "B", "B", "B", "B", "N", "N", "N", "N", "N", "N", "B", "B", "B", "B", "B", "B", "N", "N", "N", "N", "N", "N", "B", "B", "B", "B", "B", "B", "N", "N", "N", "N", "N", "N", "B", "B", "B", "B", "B", "B", "N", "N", "B", "N", "B", "B", "N", "N", "N", "B", "B", "B", "B", "B", "N", "N", "B", "N", "N", "N", "B", "B", "N", "B", "B", "B", "N", "N", "B", "B", "N", "B", "N", "B", "N", "N", "B", "B", "B", "N", "N", "N", "N", "B", "B", "N", "N", "B", "B", "B", "N", "B", "N", "B", "N", "N", "B", "N", "B", "N", "Zr", "Zr", "Si", "Zr", "Zr", "Si", "Si", "Zr", "Zr", "Zr", "Zr", "Si", "Si", "Zr", "Zr", "Si", "Si", "Zr", "Zr", "Zr", "Zr", "Si", "Si", "Zr", "Zr", "Si", "Si", "Zr", "Zr"], "cartesian_positions_angstrom": [[-2.738, 4.946, -13.632], [-6.477, 4.935, -13.525], [-0.745, 7.076, -13.166], [-4.528, 7.069, -13.166], [-4.838, 2.544, -11.853], [-0.38, 2.53, -11.823], [-1.006, 5.174, -11.658], [-2.609, 0.445, -11.3], [-6.424, 7.12, -11.274], [-2.555, 2.589, -9.626], [-6.398, 1.919, -9.644], [-5.104, 2.738, -9.597], [-0.014, 2.717, -9.575], [-1.25, 5.514, -9.602], [-5.131, 6.251, -9.537], [-3.863, 1.88, -9.521], [-2.585, 6.319, -9.528], [-1.253, 1.857, -9.508], [-7.598, 6.31, -9.479], [-3.831, 5.597, -9.338], [-6.388, 5.555, -9.241], [-2.534, 3.605, -8.377], [-1.279, 4.518, -8.357], [-0.025, 3.612, -8.352], [-3.82, 4.504, -8.335], [-5.104, 3.611, -8.351], [-6.381, 0.922, -8.317], [-6.387, 4.478, -8.277], [-3.849, 0.89, -8.306], [-1.264, 0.878, -8.298], [-7.641, 0.026, -8.28], [-5.126, 0.042, -8.283], [-2.554, 0.014, -8.286], [-2.552, 2.707, -7.048], [-5.103, 2.726, -7.032], [-0.003, 2.714, -7.031], [-1.281, 5.415, -7.037], [-6.383, 1.825, -7.036], [-1.27, 1.811, -7.024], [-5.11, 6.324, -7.009], [-0.004, 6.324, -7.002], [-3.838, 1.817, -7.028], [-2.555, 6.326, -7.014], [-3.824, 5.429, -6.992], [-6.395, 5.43, -6.972], [-2.549, 3.607, -5.761], [-0.006, 3.614, -5.758], [-1.283, 4.516, -5.755], [-5.109, 3.616, -5.749], [-3.825, 4.514, -5.747], [-6.389, 4.519, -5.733], [-1.278, 0.9, -5.746], [-7.667, -0.002, -5.738], [-6.389, 0.904, -5.748], [-3.829, 0.91, -5.745], [-5.108, 0.009, -5.738], [-2.555, -0.0, -5.741], [-0.002, 2.719, -4.475], [-5.109, 2.714, -4.472], [-6.39, 1.812, -4.472], [-2.556, 2.711, -4.475], [-1.276, 5.422, -4.47], [-3.833, 1.81, -4.468], [-3.836, 5.421, -4.464], [-7.663, 6.325, -4.462], [-1.275, 1.809, -4.473], [-6.387, 5.425, -4.457], [-5.109, 6.327, -4.467], [-2.558, 6.32, -4.468], [-1.278, 4.517, -3.194], [-1.278, 0.903, -3.194], [-6.387, 4.517, -3.194], [-6.387, 0.903, -3.194], [-3.832, 4.517, -3.194], [-3.832, 0.903, -3.194], [0.0, 0.0, -3.194], [0.0, 3.613, -3.194], [-5.11, 0.0, -3.194], [-5.11, 3.613, -3.194], [-2.555, 0.0, -3.194], [-2.555, 3.613, -3.194], [0.0, 6.323, -1.916], [0.0, 2.71, -1.916], [-5.11, 6.323, -1.916], [-5.11, 2.71, -1.916], [-2.555, 6.323, -1.916], [-2.555, 2.71, -1.916], [-6.387, 1.807, -1.916], [-6.387, 5.42, -1.916], [-3.832, 1.807, -1.916], [-3.832, 5.42, -1.916], [-1.278, 1.807, -1.916], [-1.278, 5.42, -1.916], [-6.387, 0.903, -0.639], [-6.387, 4.517, -0.639], [-3.832, 0.903, -0.639], [-3.832, 4.517, -0.639], [-1.278, 0.903, -0.639], [-1.278, 4.517, -0.639], [-5.11, 3.613, -0.639], [-5.11, 7.227, -0.639], [-2.555, 3.613, -0.639], [-2.555, 7.227, -0.639], [0.0, 3.613, -0.639], [0.0, 7.227, -0.639], [-5.11, 2.71, 0.639], [-5.11, 6.323, 0.639], [-2.555, 2.71, 0.639], [-2.555, 6.323, 0.639], [-7.665, 2.71, 0.639], [-7.665, 6.323, 0.639], [-3.832, 5.42, 0.639], [-3.832, 1.807, 0.639], [-1.278, 5.42, 0.639], [-1.278, 1.807, 0.639], [-6.387, 5.42, 0.639], [-6.387, 1.807, 0.639], [-3.832, 4.517, 1.916], [-3.832, 0.903, 1.916], [-1.278, 4.517, 1.916], [-1.278, 0.903, 1.916], [-6.387, 4.517, 1.916], [-6.387, 0.903, 1.916], [-2.555, 0.0, 1.916], [-2.555, 3.613, 1.916], [0.0, 0.0, 1.916], [0.0, 3.613, 1.916], [-5.11, 0.0, 1.916], [-5.11, 3.613, 1.916], [-2.555, 6.323, 3.194], [-2.555, 2.71, 3.194], [0.0, 6.323, 3.194], [0.0, 2.71, 3.194], [-5.11, 6.323, 3.194], [-5.11, 2.71, 3.194], [-1.278, 1.807, 3.194], [-1.278, 5.42, 3.194], [-6.387, 1.807, 3.194], [-6.387, 5.42, 3.194], [-3.832, 1.807, 3.194], [-3.832, 5.42, 3.194], [-6.386, 0.901, 4.461], [-1.277, 0.902, 4.471], [-5.108, 0.001, 4.461], [-3.831, 0.906, 4.465], [-2.556, 0.0, 4.466], [-7.661, 3.612, 4.471], [-6.387, 4.519, 4.473], [-1.275, 4.514, 4.474], [-3.83, 4.518, 4.469], [-2.555, 3.614, 4.469], [-5.109, 3.614, 4.476], [-7.663, -0.002, 4.473], [-1.274, 1.81, 5.742], [-3.829, 1.816, 5.735], [-2.55, 2.718, 5.748], [-5.105, 6.32, 5.736], [-6.389, 1.802, 5.736], [-7.662, 2.709, 5.745], [-2.549, 6.32, 5.752], [-5.111, 2.709, 5.753], [-6.387, 5.414, 5.758], [-3.828, 5.412, 5.754], [0.002, 6.32, 5.76], [-1.269, 5.415, 5.76], [-5.11, 0.004, 6.976], [-2.543, 0.008, 6.997], [-1.273, 0.903, 7.01], [-6.381, 0.901, 7.001], [-7.658, 3.611, 7.026], [-2.553, 3.622, 7.031], [-3.829, 0.904, 7.005], [-5.106, 3.63, 7.041], [-6.393, 4.515, 7.033], [-7.662, -0.004, 7.039], [-3.822, 4.523, 7.038], [-1.27, 4.512, 7.044], [-1.274, 1.82, 8.282], [-3.844, 1.845, 8.283], [-6.359, 1.829, 8.281], [-7.648, 2.684, 8.302], [-2.569, 2.697, 8.306], [-5.102, 6.283, 8.284], [-5.1, 2.726, 8.321], [-6.406, 5.421, 8.35], [-3.819, 5.418, 8.35], [-2.535, 6.308, 8.337], [-7.665, 6.318, 8.354], [-1.253, 5.406, 8.376], [-5.102, 0.13, 9.249], [-2.549, 0.178, 9.336], [-6.311, 0.886, 9.481], [0.028, 3.664, 9.509], [-1.297, 0.895, 9.524], [-2.583, 3.686, 9.522], [-6.398, 4.524, 9.574], [-3.848, 0.832, 9.541], [-7.628, 0.087, 9.601], [-3.823, 4.545, 9.596], [-5.117, 3.725, 9.645], [-1.275, 4.394, 9.626], [-5.143, 1.697, 11.277], [-1.327, 2.246, 11.3], [-7.388, 6.974, 11.657], [-6.76, 4.331, 11.823], [-3.557, 4.346, 11.852], [-3.245, 1.637, 13.166], [-7.129, 1.645, 13.167], [-5.195, 6.731, 13.525], [-1.456, 6.74, 13.63], [-1.38, 3.156, 14.487], [-5.188, 3.103, 14.505], [-3.336, 5.191, 14.846], [-7.116, 5.213, 14.855], [-3.316, 0.718, 15.79], [-7.118, 0.704, 15.754], [-3.304, 3.433, 16.59], [-7.121, 3.427, 16.561], [-1.378, 5.546, 16.942], [-5.222, 5.557, 16.976], [-1.39, 1.943, 18.021], [-5.21, 1.932, 18.055], [-3.288, 7.039, 18.435], [-7.136, 7.045, 18.407], [-3.285, 4.316, 19.243], [-7.15, 4.329, 19.207], [-3.285, 1.597, 20.142], [-7.169, 1.575, 20.151], [-1.356, 6.713, 20.493], [-5.212, 6.765, 20.51]]}}, {"contact_face": "(101)", "contact_strains_percent": [1.7, -4.4], "area_angstrom2": 55.4, "formula": "B90N91Si16Zr23", "electron_barrier_eV": 3.0, "hole_barrier_eV": 2.78, "interface_energy_J_per_m2": 3.66, "rough_electron_barriers_at_the_semiconductors_upper_and_lower_faces_from_the_field_in_its_middle_eV": [3.07, 2.92], "k_mesh": [4, 4, 1], "largest_force_eV_per_angstrom": 0.221, "relaxation_settled": true, "thickest_mixed_layer_angstrom": 0.0, "contact_atoms": 39, "contact_atoms_over_3.6_angstrom_from_the_semiconductors": 23, "structure_from_the_learned_potential": {"lattice_angstrom": [[0.0, 7.227, 0.0], [-7.665, 0.0, 0.0], [-1.62, -1.023, 32.954]], "species": ["Zr", "Si", "Zr", "Zr", "Si", "Zr", "Si", "Zr", "Zr", "N", "B", "N", "N", "N", "N", "N", "B", "N", "B", "B", "B", "B", "N", "N", "B", "N", "B", "B", "B", "N", "B", "N", "N", "B", "B", "N", "N", "N", "N", "B", "N", "B", "B", "B", "B", "N", "N", "N", "B", "B", "B", "N", "N", "N", "B", "N", "B", "B", "N", "N", "N", "N", "N", "N", "B", "B", "B", "B", "B", "B", "N", "N", "N", "N", "N", "N", "B", "B", "B", "B", "B", "B", "N", "N", "N", "N", "N", "N", "B", "B", "B", "B", "B", "B", "N", "N", "N", "N", "N", "N", "B", "B", "B", "B", "B", "B", "N", "N", "N", "N", "N", "N", "B", "B", "B", "B", "B", "B", "N", "N", "N", "N", "N", "N", "B", "B", "B", "B", "B", "B", "N", "N", "B", "N", "B", "N", "B", "B", "N", "B", "N", "B", "N", "B", "N", "B", "N", "N", "B", "B", "B", "N", "N", "B", "B", "B", "N", "B", "N", "B", "N", "N", "B", "N", "B", "N", "B", "B", "N", "N", "N", "B", "B", "N", "B", "N", "B", "N", "B", "B", "B", "N", "N", "B", "N", "N", "N", "B", "B", "N", "Si", "Zr", "Si", "Zr", "Si", "Zr", "Si", "Zr", "Zr", "Si", "Zr", "Si", "Zr", "Zr", "Si", "Zr", "Si", "Zr", "Zr", "Si", "Zr", "Si", "Zr", "Zr", "Si", "Zr", "Si", "Zr", "Zr", "Si"], "cartesian_positions_angstrom": [[-2.868, 4.254, -12.616], [-2.191, 7.045, -11.985], [-5.636, 3.07, -11.694], [-4.885, 6.568, -11.501], [-0.677, 3.342, -11.126], [-7.603, 0.705, -10.452], [-6.923, 5.325, -10.108], [-2.982, 1.857, -10.118], [-2.187, 5.297, -9.966], [-4.882, 2.917, -9.821], [-5.033, 3.633, -8.495], [-6.431, 4.47, -8.4], [-1.288, 0.852, -8.319], [-6.424, 0.829, -8.302], [-3.78, 4.528, -8.287], [-3.83, 0.816, -8.277], [-2.556, 0.049, -8.162], [-1.27, 4.461, -8.17], [-2.55, 3.68, -8.146], [-0.008, 0.032, -8.15], [-5.138, 0.143, -8.133], [-0.006, 3.756, -8.06], [-5.104, 2.693, -7.085], [-5.12, 6.291, -7.076], [-6.375, 1.809, -7.061], [0.005, 2.677, -7.057], [-6.388, 5.408, -7.048], [-3.828, 5.394, -7.039], [-1.282, 1.795, -7.034], [-2.564, 2.656, -7.018], [-3.848, 1.798, -7.005], [-0.005, 6.285, -7.003], [-2.546, 6.286, -7.006], [-1.277, 5.405, -6.944], [-5.107, 3.602, -5.774], [-6.388, 4.505, -5.769], [-6.39, 0.903, -5.756], [-3.835, 4.503, -5.753], [-1.279, 0.901, -5.752], [-5.118, 0.006, -5.731], [-3.838, 0.889, -5.743], [-7.664, 0.003, -5.719], [-2.561, 3.604, -5.714], [-2.555, -0.002, -5.719], [0.003, 3.613, -5.708], [-1.276, 4.5, -5.704], [-5.113, 2.707, -4.486], [-5.112, 6.316, -4.484], [-6.38, 1.806, -4.47], [-6.386, 5.419, -4.469], [-3.835, 5.41, -4.473], [-7.66, 2.7, -4.475], [-2.561, 2.695, -4.467], [-2.558, 6.315, -4.467], [-1.277, 1.806, -4.465], [-7.665, 6.318, -4.468], [-3.842, 1.804, -4.465], [-1.278, 5.419, -4.446], [-1.278, 4.517, -3.194], [-1.278, 0.903, -3.194], [-6.387, 4.517, -3.194], [-6.387, 0.903, -3.194], [-3.832, 4.517, -3.194], [-3.832, 0.903, -3.194], [0.0, 0.0, -3.194], [0.0, 3.613, -3.194], [-5.11, 0.0, -3.194], [-5.11, 3.613, -3.194], [-2.555, 0.0, -3.194], [-2.555, 3.613, -3.194], [0.0, 6.323, -1.916], [0.0, 2.71, -1.916], [-5.11, 6.323, -1.916], [-5.11, 2.71, -1.916], [-2.555, 6.323, -1.916], [-2.555, 2.71, -1.916], [-6.387, 1.807, -1.916], [-6.387, 5.42, -1.916], [-3.832, 1.807, -1.916], [-3.832, 5.42, -1.916], [-1.278, 1.807, -1.916], [-1.278, 5.42, -1.916], [-6.387, 0.903, -0.639], [-6.387, 4.517, -0.639], [-3.832, 0.903, -0.639], [-3.832, 4.517, -0.639], [-1.278, 0.903, -0.639], [-1.278, 4.517, -0.639], [-5.11, 3.613, -0.639], [-5.11, 7.227, -0.639], [-2.555, 3.613, -0.639], [-2.555, 7.227, -0.639], [0.0, 3.613, -0.639], [0.0, 7.227, -0.639], [-5.11, 2.71, 0.639], [-5.11, 6.323, 0.639], [-2.555, 2.71, 0.639], [-2.555, 6.323, 0.639], [-7.665, 2.71, 0.639], [-7.665, 6.323, 0.639], [-3.832, 5.42, 0.639], [-3.832, 1.807, 0.639], [-1.278, 5.42, 0.639], [-1.278, 1.807, 0.639], [-6.387, 5.42, 0.639], [-6.387, 1.807, 0.639], [-3.832, 4.517, 1.916], [-3.832, 0.903, 1.916], [-1.278, 4.517, 1.916], [-1.278, 0.903, 1.916], [-6.387, 4.517, 1.916], [-6.387, 0.903, 1.916], [-2.555, 0.0, 1.916], [-2.555, 3.613, 1.916], [0.0, 0.0, 1.916], [0.0, 3.613, 1.916], [-5.11, 0.0, 1.916], [-5.11, 3.613, 1.916], [-2.555, 6.323, 3.194], [-2.555, 2.71, 3.194], [0.0, 6.323, 3.194], [0.0, 2.71, 3.194], [-5.11, 6.323, 3.194], [-5.11, 2.71, 3.194], [-1.278, 1.807, 3.194], [-1.278, 5.42, 3.194], [-6.387, 1.807, 3.194], [-6.387, 5.42, 3.194], [-3.832, 1.807, 3.194], [-3.832, 5.42, 3.194], [-1.28, 4.516, 4.471], [-6.387, 4.509, 4.466], [-2.558, 0.006, 4.466], [-6.385, 0.9, 4.469], [0.002, 0.004, 4.465], [-1.279, 0.902, 4.472], [-2.556, 3.615, 4.468], [-7.666, 3.614, 4.47], [-3.833, 4.514, 4.469], [-5.108, -0.002, 4.468], [-3.836, 0.904, 4.477], [-5.108, 3.611, 4.471], [-2.554, 6.33, 5.738], [-6.391, 5.417, 5.731], [-0.002, 6.327, 5.738], [-1.277, 5.426, 5.736], [-7.664, 2.71, 5.749], [-5.114, 6.321, 5.74], [-6.389, 1.803, 5.747], [-3.831, 5.425, 5.736], [-1.272, 1.809, 5.742], [-2.553, 2.707, 5.751], [-5.113, 2.704, 5.749], [-3.833, 1.81, 5.753], [-2.563, 3.621, 6.99], [-7.656, 0.009, 7.002], [-6.383, 4.503, 7.004], [-5.109, 0.005, 7.004], [-1.282, 4.509, 7.01], [-2.555, 0.006, 7.001], [-3.838, 4.511, 7.012], [-6.384, 0.906, 7.016], [-7.663, 3.607, 7.018], [-1.276, 0.91, 7.024], [-5.107, 3.597, 7.023], [-3.83, 0.908, 7.045], [-6.378, 5.415, 8.25], [-1.267, 5.44, 8.259], [-5.113, 6.31, 8.265], [-7.655, 6.308, 8.275], [-2.554, 6.299, 8.278], [-3.843, 5.43, 8.286], [-1.262, 1.791, 8.309], [-7.672, 2.706, 8.334], [-6.393, 1.813, 8.338], [-5.11, 2.692, 8.338], [-3.856, 1.798, 8.344], [-2.559, 2.682, 8.367], [-2.574, 3.841, 9.371], [-2.554, 0.013, 9.478], [-7.622, 0.065, 9.497], [-6.368, 4.536, 9.523], [-6.395, 0.879, 9.518], [-5.17, 0.036, 9.506], [-1.291, 4.55, 9.528], [-3.831, 4.538, 9.533], [-1.276, 0.816, 9.566], [-0.016, 3.685, 9.568], [-5.068, 3.663, 9.596], [-3.824, 0.79, 9.635], [-6.402, 5.71, 10.95], [-2.231, 1.886, 11.264], [-5.049, 2.624, 11.557], [-1.394, 5.591, 11.587], [-7.533, 3.189, 11.628], [-4.151, 6.828, 11.837], [-3.476, 4.112, 12.647], [-6.922, 0.854, 12.834], [-6.078, 4.54, 13.42], [-1.967, 0.461, 13.443], [-1.244, 3.225, 13.956], [-0.498, 5.978, 14.302], [-4.022, 1.984, 14.38], [-3.134, 5.63, 14.947], [-6.606, 2.345, 15.144], [-5.879, 6.862, 15.549], [-5.138, 4.113, 15.97], [-0.99, 0.863, 16.136], [-0.118, 4.477, 16.63], [-3.601, 0.522, 16.79], [-2.886, 3.237, 17.226], [-2.159, 5.96, 17.627], [-5.662, 1.984, 17.774], [-4.784, 5.64, 18.276], [-0.624, 2.353, 18.482], [-7.564, 6.848, 18.896], [-6.828, 4.109, 19.245], [-2.636, 0.842, 19.477], [-1.756, 4.499, 20.009], [-5.306, 0.509, 20.129]]}, "structure_relaxed_in_r2scan": {"lattice_angstrom": [[0.0, 7.227, 0.0], [-7.665, 0.0, 0.0], [-1.665, -1.178, 32.893]], "species": ["Zr", "Si", "Zr", "Zr", "Si", "Zr", "Si", "Zr", "Zr", "N", "B", "N", "N", "N", "N", "N", "B", "N", "B", "B", "B", "B", "N", "N", "B", "N", "B", "B", "B", "N", "B", "N", "N", "B", "B", "N", "N", "N", "N", "B", "N", "B", "B", "B", "B", "N", "N", "N", "B", "B", "B", "N", "N", "N", "B", "N", "B", "B", "N", "N", "N", "N", "N", "N", "B", "B", "B", "B", "B", "B", "N", "N", "N", "N", "N", "N", "B", "B", "B", "B", "B", "B", "N", "N", "N", "N", "N", "N", "B", "B", "B", "B", "B", "B", "N", "N", "N", "N", "N", "N", "B", "B", "B", "B", "B", "B", "N", "N", "N", "N", "N", "N", "B", "B", "B", "B", "B", "B", "N", "N", "N", "N", "N", "N", "B", "B", "B", "B", "B", "B", "N", "N", "B", "N", "B", "N", "B", "B", "N", "B", "N", "B", "N", "B", "N", "B", "N", "N", "B", "B", "B", "N", "N", "B", "B", "B", "N", "B", "N", "B", "N", "N", "B", "N", "B", "N", "B", "B", "N", "N", "N", "B", "B", "N", "B", "N", "B", "N", "B", "B", "B", "N", "N", "B", "N", "N", "N", "B", "B", "N", "Si", "Zr", "Si", "Zr", "Si", "Zr", "Si", "Zr", "Zr", "Si", "Zr", "Si", "Zr", "Zr", "Si", "Zr", "Si", "Zr", "Zr", "Si", "Zr", "Si", "Zr", "Zr", "Si", "Zr", "Si", "Zr", "Zr", "Si"], "cartesian_positions_angstrom": [[-2.715, 4.338, -12.676], [-2.06, 7.093, -11.965], [-5.482, 3.206, -11.708], [-4.775, 6.584, -11.561], [-0.565, 3.399, -11.088], [-7.42, 0.813, -10.418], [-6.82, 5.483, -9.991], [-2.974, 1.864, -10.068], [-2.193, 5.252, -9.969], [-4.837, 2.918, -9.8], [-5.015, 3.656, -8.474], [-6.427, 4.498, -8.394], [-1.286, 0.855, -8.328], [-6.416, 0.879, -8.269], [-3.779, 4.556, -8.27], [-3.832, 0.849, -8.262], [-2.56, 0.021, -8.215], [-1.274, 4.488, -8.157], [-2.562, 3.674, -8.199], [0.002, 0.025, -8.18], [-5.139, 0.154, -8.155], [-0.015, 3.764, -8.1], [-5.102, 2.716, -7.087], [-5.124, 6.314, -7.065], [-6.376, 1.838, -7.07], [0.0, 2.703, -7.057], [-6.387, 5.424, -7.05], [-3.827, 5.422, -7.053], [-1.283, 1.799, -7.064], [-2.558, 2.674, -7.026], [-3.844, 1.811, -7.034], [0.0, 6.304, -7.002], [-2.549, 6.309, -7.001], [-1.283, 5.43, -6.968], [-5.102, 3.607, -5.786], [-6.386, 4.508, -5.772], [-6.386, 0.912, -5.749], [-3.836, 4.515, -5.75], [-1.275, 0.903, -5.755], [-5.116, 0.01, -5.736], [-3.84, 0.902, -5.74], [-7.66, 0.009, -5.731], [-2.562, 3.611, -5.736], [-2.559, 0.004, -5.735], [-0.002, 3.618, -5.723], [-1.277, 4.511, -5.711], [-5.11, 2.712, -4.481], [-5.112, 6.317, -4.475], [-6.382, 1.808, -4.474], [-6.385, 5.415, -4.478], [-3.834, 5.411, -4.477], [-7.665, 2.706, -4.472], [-2.558, 2.706, -4.47], [-2.557, 6.322, -4.463], [-1.281, 1.804, -4.474], [-7.661, 6.321, -4.467], [-3.838, 1.806, -4.47], [-1.279, 5.419, -4.455], [-1.278, 4.517, -3.194], [-1.278, 0.903, -3.194], [-6.387, 4.517, -3.194], [-6.387, 0.903, -3.194], [-3.832, 4.517, -3.194], [-3.832, 0.903, -3.194], [0.0, 0.0, -3.194], [0.0, 3.613, -3.194], [-5.11, 0.0, -3.194], [-5.11, 3.613, -3.194], [-2.555, 0.0, -3.194], [-2.555, 3.613, -3.194], [0.0, 6.323, -1.916], [0.0, 2.71, -1.916], [-5.11, 6.323, -1.916], [-5.11, 2.71, -1.916], [-2.555, 6.323, -1.916], [-2.555, 2.71, -1.916], [-6.387, 1.807, -1.916], [-6.387, 5.42, -1.916], [-3.832, 1.807, -1.916], [-3.832, 5.42, -1.916], [-1.278, 1.807, -1.916], [-1.278, 5.42, -1.916], [-6.387, 0.903, -0.639], [-6.387, 4.517, -0.639], [-3.832, 0.903, -0.639], [-3.832, 4.517, -0.639], [-1.278, 0.903, -0.639], [-1.278, 4.517, -0.639], [-5.11, 3.613, -0.639], [-5.11, 7.227, -0.639], [-2.555, 3.613, -0.639], [-2.555, 7.227, -0.639], [0.0, 3.613, -0.639], [0.0, 7.227, -0.639], [-5.11, 2.71, 0.639], [-5.11, 6.323, 0.639], [-2.555, 2.71, 0.639], [-2.555, 6.323, 0.639], [-7.665, 2.71, 0.639], [-7.665, 6.323, 0.639], [-3.832, 5.42, 0.639], [-3.832, 1.807, 0.639], [-1.278, 5.42, 0.639], [-1.278, 1.807, 0.639], [-6.387, 5.42, 0.639], [-6.387, 1.807, 0.639], [-3.832, 4.517, 1.916], [-3.832, 0.903, 1.916], [-1.278, 4.517, 1.916], [-1.278, 0.903, 1.916], [-6.387, 4.517, 1.916], [-6.387, 0.903, 1.916], [-2.555, 0.0, 1.916], [-2.555, 3.613, 1.916], [0.0, 0.0, 1.916], [0.0, 3.613, 1.916], [-5.11, 0.0, 1.916], [-5.11, 3.613, 1.916], [-2.555, 6.323, 3.194], [-2.555, 2.71, 3.194], [0.0, 6.323, 3.194], [0.0, 2.71, 3.194], [-5.11, 6.323, 3.194], [-5.11, 2.71, 3.194], [-1.278, 1.807, 3.194], [-1.278, 5.42, 3.194], [-6.387, 1.807, 3.194], [-6.387, 5.42, 3.194], [-3.832, 1.807, 3.194], [-3.832, 5.42, 3.194], [-1.278, 4.517, 4.468], [-6.388, 4.518, 4.47], [-2.555, 0.005, 4.466], [-6.387, 0.907, 4.466], [0.002, 0.003, 4.468], [-1.277, 0.906, 4.47], [-2.555, 3.618, 4.466], [-7.664, 3.612, 4.472], [-3.833, 4.515, 4.466], [-5.111, 0.004, 4.468], [-3.832, 0.907, 4.476], [-5.112, 3.611, 4.473], [-2.555, 6.329, 5.741], [-6.386, 5.42, 5.743], [-0.002, 6.324, 5.742], [-1.276, 5.422, 5.74], [-7.667, 2.71, 5.75], [-5.108, 6.325, 5.738], [-6.39, 1.806, 5.748], [-3.834, 5.423, 5.738], [-1.273, 1.808, 5.751], [-2.556, 2.711, 5.755], [-5.108, 2.706, 5.753], [-3.836, 1.809, 5.76], [-2.56, 3.633, 6.998], [-7.654, 0.011, 7.02], [-6.384, 4.507, 7.013], [-5.121, 0.008, 7.016], [-1.28, 4.51, 7.015], [-2.553, 0.014, 7.012], [-3.833, 4.515, 7.01], [-6.386, 0.919, 7.011], [-7.663, 3.609, 7.03], [-1.275, 0.912, 7.024], [-5.106, 3.604, 7.034], [-3.835, 0.909, 7.048], [-6.383, 5.423, 8.264], [-1.265, 5.44, 8.279], [-5.115, 6.319, 8.272], [-7.664, 6.311, 8.286], [-2.549, 6.302, 8.273], [-3.85, 5.439, 8.294], [-1.257, 1.804, 8.333], [-7.671, 2.718, 8.333], [-6.395, 1.814, 8.347], [-5.103, 2.702, 8.347], [-3.853, 1.804, 8.357], [-2.563, 2.697, 8.385], [-2.58, 3.88, 9.349], [-2.535, 0.011, 9.453], [-7.62, 0.062, 9.547], [-6.373, 4.541, 9.536], [-6.396, 0.891, 9.521], [-5.186, 0.039, 9.522], [-1.297, 4.535, 9.554], [-3.837, 4.559, 9.558], [-1.28, 0.835, 9.546], [-0.011, 3.674, 9.587], [-5.075, 3.668, 9.604], [-3.808, 0.765, 9.644], [-6.399, 5.743, 10.935], [-2.25, 1.812, 11.274], [-5.049, 2.561, 11.56], [-1.339, 5.449, 11.682], [-7.507, 3.04, 11.613], [-4.091, 6.727, 11.749], [-3.49, 4.057, 12.653], [-6.901, 0.739, 12.868], [-6.074, 4.466, 13.401], [-1.962, 0.36, 13.456], [-1.231, 3.136, 13.955], [-0.473, 5.87, 14.33], [-4.008, 1.895, 14.365], [-3.113, 5.536, 14.953], [-6.597, 2.267, 15.12], [-5.864, 6.783, 15.559], [-5.124, 4.033, 15.947], [-0.957, 0.769, 16.139], [-0.1, 4.38, 16.609], [-3.55, 0.442, 16.775], [-2.857, 3.148, 17.221], [-2.111, 5.869, 17.631], [-5.618, 1.883, 17.732], [-4.738, 5.562, 18.233], [-0.573, 2.263, 18.447], [-7.506, 6.772, 18.848], [-6.754, 4.017, 19.149], [-2.561, 0.758, 19.463], [-1.645, 4.407, 20.047], [-5.218, 0.427, 20.091]]}}], "notes_on_the_results": {"notes": ["the search could add or remove atoms at the chemical potentials given, as if from a reservoir, and the interface energy includes what that gained; had the two crystals been their only source, with pure elements left over, the same cells would give 3.95 J/m², or less if those elements reacted in turn"]}, "run_times": ["structure search with the learned potential PET-MAD, 2 runs (220 to 230 atoms): 1,041 to 1,480 s each on 16 vCPUs (AMD EPYC).", "r²SCAN relaxation in our DFT code, 2 runs (220 to 230 atoms): 405 to 560 s each on 16 vCPUs (Intel Xeon).", "r²SCAN single point in our DFT code (230 atoms): 1,082 s on 16 vCPUs (Intel Xeon).", "r²SCAN single point in our DFT code (220 atoms): 234 s on 16 vCPUs (Intel Xeon)."]}